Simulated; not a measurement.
{"material": "amorphous C₃₈H₂₄B₂₀N₁₈ at 3.118 g/cm³", "nominal_atomic_percent": {"B": 20.0, "C": 38.0, "H": 24.0, "N": 18.0}, "how_its_cells_were_made": "Learned potentials (NEPs) cooled 6 melts of about 119 atoms (starting temperature 4000 K) at 35 to 560 K/ps, at the stated density. Of several coolings of each, the amorphous one of lowest energy was annealed by the learned potential PET-MAD. The amorphous ones were 6 from NEP89. VASP, in r²SCAN+rVV10 without spin, then relaxed each glass's atoms at 0 K. Springs hindered gas molecules from forming while it was hot. The density is an input. So fast a quench leaves far more dangling bonds than a real film has, and the composition may really crystallise or unmix.", "cell": "Number 6 of 6. One cell's values scatter about the glass's.", "atoms_in_the_cell": {"B": 24, "C": 46, "H": 29, "N": 21}, "structure": {"method": "A learned potential's quench, last relaxed in r²SCAN+rVV10 by our DFT code.", "cubic_cell_side_angstrom": 8.456, "positions_angstrom": {"B": [[2.77, 7.79, 5.09], [5.44, 5.44, 8.1], [3.18, 5.23, 2.68], [7.36, 4.66, 4.13], [7.86, 4.59, 7.93], [4.88, 0.55, 6.09], [2.94, 5.32, 4.69], [3.84, 3.11, 1.58], [1.83, 2.26, 0.56], [0.69, 8.22, 5.75], [8.38, 0.71, 3.63], [0.66, 2.58, 6.71], [2.55, 1.09, 6.94], [1.15, 0.41, 1.13], [3.22, 5.82, 0.27], [7.33, 7.06, 8.31], [3.62, 0.69, 1.07], [5.99, 4.2, 6.28], [6.14, 0.73, 2.72], [6.76, 5.91, 3.19], [6.87, 7.62, 4.65], [4.16, 4.21, 6.31], [6.06, 5.93, 4.53], [1.48, 3.58, 2.71]], "C": [[0.89, 6.11, 3.63], [5.91, 3.14, 0.1], [1.19, 5.78, 1.39], [4.92, 2.19, 4.24], [3.05, 1.5, 8.38], [6.81, 2.08, 0.76], [0.47, 4.64, 1.96], [1.31, 0.05, 7.15], [6.09, 8.3, 1.25], [6.38, 6.0, 1.85], [2.81, 7.3, 0.06], [5.3, 2.3, 7.58], [4.05, 5.83, 1.58], [0.86, 5.27, 6.13], [7.01, 7.16, 1.35], [4.76, 8.15, 1.39], [2.74, 7.48, 2.5], [7.63, 0.06, 7.98], [8.22, 5.41, 3.04], [2.32, 3.01, 5.01], [4.85, 6.76, 4.99], [5.25, 3.78, 1.29], [5.53, 1.0, 7.52], [5.34, 5.27, 1.16], [8.0, 6.04, 6.1], [6.94, 5.21, 5.52], [8.08, 4.02, 0.94], [6.51, 0.75, 0.15], [4.96, 2.93, 6.41], [1.41, 5.18, 4.72], [8.23, 1.68, 5.79], [2.41, 8.29, 3.67], [8.12, 2.62, 0.62], [5.32, 3.4, 3.7], [1.18, 6.01, 7.49], [7.41, 2.47, 4.97], [1.97, 6.2, 2.58], [1.19, 3.72, 4.25], [4.18, 7.16, 2.25], [2.11, 2.44, 6.33], [1.24, 2.21, 2.02], [0.55, 2.08, 8.17], [5.83, 3.18, 2.45], [0.55, 1.08, 2.32], [8.15, 3.33, 4.09], [4.73, 1.12, 3.29]], "H": [[6.06, 6.85, 6.65], [6.79, 1.85, 4.39], [1.67, 7.35, 5.47], [1.36, 8.21, 3.61], [5.01, 5.0, 5.9], [3.69, 7.8, 8.14], [4.77, 7.03, 3.14], [7.84, 7.46, 1.97], [0.56, 7.05, 4.0], [7.94, 3.94, 6.05], [4.23, 0.32, 3.77], [2.92, 1.71, 2.65], [7.48, 0.03, 6.94], [0.53, 6.57, 1.09], [3.35, 3.56, 8.03], [4.9, 4.33, 3.92], [3.35, 3.48, 3.43], [2.51, 0.89, 3.67], [2.52, 3.22, 6.92], [1.67, 4.28, 0.07], [3.49, 7.82, 6.79], [3.84, 6.01, 6.84], [7.14, 4.2, 1.4], [5.32, 7.48, 7.89], [3.84, 5.4, 3.65], [2.72, 2.24, 4.36], [6.73, 2.98, 5.63], [8.05, 2.92, 3.11], [7.48, 1.12, 6.3]], "N": [[0.61, 0.9, 4.89], [0.48, 0.59, 8.22], [4.8, 1.92, 5.49], [3.85, 1.65, 2.22], [1.8, 7.26, 7.58], [3.3, 4.07, 5.21], [1.81, 5.28, 0.15], [3.44, 0.16, 6.17], [5.98, 6.75, 7.65], [3.56, 6.55, 5.19], [6.48, 2.07, 2.13], [2.42, 8.13, 1.24], [0.23, 4.04, 6.73], [8.17, 6.03, 7.69], [5.5, 7.88, 5.29], [7.12, 0.12, 3.61], [2.97, 3.82, 2.55], [3.14, 2.9, 0.3], [4.02, 5.28, 7.54], [7.99, 7.31, 5.58], [6.39, 4.28, 7.72]]}}, "density": {"method": "It's an input.", "g_per_cm3": 3.12}, "pressure": {"method": "The static pressure at that density, in r²SCAN+rVV10 by our DFT code.", "known_error": "It was within 1.5 GPa of VASP's in 19 films. It depends on the quench, and isn't a prediction of a deposited film's stress.", "caution": "Some of these results are doubtful; see the notes after them.", "gpa": 56.8, "notes_on_the_results": {"caution": ["At this density the quenched network is strongly compressed, so the values below aren't those of a film that is free of stress."]}}, "thermal_conductivity": {"method": "Calculated by the harmonic theory of Allen and Feldman, in r²SCAN+rVV10 without spin, by our plane-wave PAW DFT code. That relaxed the cell's atoms again at its volume, to 0.003 eV/Å, and found its force constants by perturbation theory, at 500 eV and the k-point (¼, ¼, ¼). They were interpolated to 4×4×4 wavevectors, with the long-ranged forces of the Born charges. A mode's diffusivity sums its couplings to the others by the heat flux, and we gave that sum's delta function a Gaussian's standard deviation of 2.9 meV, which is four spacings of the lower half of the modes. The modes have Bose–Einstein statistics, and the structure is frozen at every temperature. Anharmonicity, the long free paths of sound waves, any electrons' heat and a film's interfaces are left out.", "known_error": "It failed its check, and can read far too low. For 17 films of silicon nitride, silicon and carbon at room temperature, it gave a median 0.7 of the measured value, and 0.4 to 1.0 for eight in ten. It told them apart no better than one constant does. Hydrogenated silicon came out at a third of the measured value, and a bulk diamond-like carbon at under a tenth. Three carbon films read 0.8 to 1.5 at room temperature, and 0.4 to 0.9 at 100 K.", "cautions": ["Some of these results are doubtful; see the notes after them."], "at_300_k_w_per_m_k": 1.88, "along_x_y_and_z_at_300_k_w_per_m_k": [1.75, 1.89, 2.0], "by_temperature_w_per_m_k": {"100 K": 0.446, "150 K": 0.844, "200 K": 1.23, "250 K": 1.58, "300 K": 1.88, "400 K": 2.33, "500 K": 2.65, "600 K": 2.86}, "notes_on_the_results": {"cautions": ["In this cell, halving or doubling the Gaussian changes the value at 300 K by 13%.", "In this cell, halving or doubling the Gaussian changes the value at 100 K by 40%."]}}, "dielectric_response": {"method": "Perturbation theory in r²SCAN+rVV10 by our DFT code, on a shifted 2×2×2 mesh, with the ions' part from the harmonic modes at Γ. One soft mode can dominate that part in a cell.", "known_error": "These weren't checked against measurements, and defect levels in a quenched cell's gap can inflate them. In 16 cells the electronic constant was a median 7% above that of a method in VASP, and the static one 11%.", "electronic_dielectric_constant": 7.85, "static_dielectric_constant": 9.97, "mean_born_charges_e": {"B": 1.38, "C": -0.04, "H": 0.15, "N": -1.7}}, "run_times": ["r²SCAN+rVV10 relaxation, perturbation theory with a field and Allen–Feldman sums in our DFT code (120 atoms): 435 s on 16 vCPUs (AMD EPYC)."]}